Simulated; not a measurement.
{"formula": "LaCoRhP2", "space_group": "I-4m2", "property": "magnetocrystalline anisotropy and orbital moments", "method": {"name": "r²SCAN with spin–orbit coupling, in the projected form, by second variation, summed by tetrahedra", "program": "dft", "known_error": "On 20 ferromagnetic metals in our tests, given their measured structures and orders, it had the measured easy direction for 16 and the anisotropy constant within a factor of two for 10, but another order can reverse its sign. r²SCAN has no unique form for spins that can tilt. On 60 random magnets with small cells, in the DFT code but with smearing, older PAW data and coarser k-meshes, the spin–orbit part in its multicollinear form, which we trust less, differed from the projected form's by a median of 21%, and had the other sign for 6. In the projected form, second variation came within 10% of self-consistent runs for 56 of the 58 of those that had both."}, "notes": ["In the calculated order, spins are opposed in all of the Co–Co pairs at 3.91 Å and in none at 5.53 Å. The real crystal's pattern can be another.", "The anisotropy is for 0 K, and includes the dipolar energy. We haven't tested the orbital moments against measurements.", "The remaining notes are on the crystal's structure and ground state.", "r²SCAN puts the magnetic metals Cr, Fe and Co too low in energy beside many of their compounds, so one that has been made can seem unstable, most of all where that element is among its competing phases.", "r²SCAN can give a metal moments that are too large, or that the real one lacks, and can choose the wrong order."], "values": {"anisotropy_constant_MJ_per_m3": 0.18, "anisotropy_energy_meV_per_magnetic_atom": 0.095, "easy_axis": "c", "hard_axis": "[110]", "direction_is_clear_of_the_k_point_error": true, "orbital_moments_μB": {"spins along c": {"Co": 0.042}, "spins along [1 −1 0]": {"Co": 0.045}}}, "structure": {"cell": {"a": 3.907, "c": 11.217}, "sites": [["La", "2a", 0, 0, 0], ["Co", "2c", 0, 0.5, 0.25], ["Rh", "2d", 0, 0.5, 0.75], ["P", "4e", 0, 0, 0.357]], "relaxed_in": "r²SCAN", "starting_structure": "a calculated one from the Alexandria database"}, "ground_state": {"method": "r²SCAN", "program": "dft", "energy_above_hull_meV_per_atom": 43, "magnetic_order": "antiferromagnetic"}, "notes_on_the_results": {"notes": ["Spin–orbit coupling is added to the collinear state by second variation. In r²SCAN the spin moments within atomic spheres are Co ±1.26 μB.", "The easiest direction is c. Spins along [1 −1 0] cost 0.095 meV per magnetic atom more, and along [110], the hardest, 0.106. The barrier between the first two is K = 0.178 MJ/m³, to within about 0.023 from the k-points and how they are summed. The order has less symmetry than the crystal, and this is for the domain whose spins are reversed by the shortest step along [1 −1 1] and kept by that along [111].", "In meV per magnetic atom, the energy along [1 −1 0] less that along c is made of +0.068 from spin–orbit coupling in second variation with smearing, +0.025 from removing the smearing and +0.002 from the dipolar fields between the atoms (without a sample's shape). Half the change in each element's spin–orbit energy is La +0.017, Co −0.073, Rh +0.129, P −0.003. That splits what two elements cause together equally between them, and would add up to the first part if second order were exact.", "Orbital moments are means over a site's atoms, projected on orthogonalised (Löwdin) atomic orbitals, in second variation, and positive where parallel to the atom's spin.", "The dipolar part is summed over the spin density of the run without spin–orbit coupling. It leaves out each atom's field on itself, taking an atom to be all the points that lie nearest to it. With touching spheres as the atoms, it would be +0.001 meV per magnetic atom, in place of +0.002.", "In its projected form, r²SCAN sees the spin density only along the direction that is being tested, so a tilt of the spins away from that direction has no exchange field.", "The finest k-mesh has 2,048 points. The directions' energies are summed on it by tetrahedra, which have no smearing but converge more slowly with the k-mesh. The density, the spin and orbital moments and the elements' shares have a Gaussian smearing of 0.1 eV. The PAW data and the cutoff, of 561 eV, are the defaults of the DFT code."]}, "run_times": {"this_property": ["r²SCAN single point (10 atoms, 256 k-points, spin-polarised): 38 s on 4 vCPUs (Intel Xeon).", "NumPy and SciPy, dipolar sum over the spin density: 4 s on 4 vCPUs (Intel Xeon).", "r²SCAN single point with force-theorem magnetic anisotropy, continued from the converged state, 2 runs (10 atoms, 256 k-points, spin-polarised): 1.8 min and 6.8 min (2,048-point k-mesh for the non-self-consistent bands) on 4 vCPUs (Intel Xeon).", "Together these used 37 vCPU-minutes."]}}